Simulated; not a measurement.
{"formula": "AgInGeTe4", "space_group": "I-4", "property": "point defect", "of": {"defect": "N on Te's site"}, "method": {"name": "r²SCAN+rVV10 supercell at one k-point, searched from several starting structures in PBEsol, corrected for its size, and set against HSE06's band edges", "program": "VASP 6.6.1, with our DFT code for the band edges and the permittivity, and pydefect 0.10.1 for the correction", "known_error": "Twenty-four acceptors' levels were 0.26 eV from measured ones on average, and mostly too deep; formation energies were 0.5 eV off for Schottky and Frenkel pairs, nearly all in halides, and a like calculation of neutral oxygen vacancies was 0.8 eV off."}, "notes": ["Charges from +1 to −1 were calculated, in a supercell of 56 atoms whose images lie 12.3 Å apart. There, at one mean-value k-point, away from Γ, VASP relaxed eight defect structures with PBEsol, and then, with r²SCAN+rVV10, the best at each charge that the defect held. A relaxation stops, often at its first step in the second functional, once it is predicted to gain under 4 meV more in the first or 8 meV in the second, and that gain is counted. One that runs out of steps may have up to 50 meV left. The size correction (after Kumagai and Oba) uses a static permittivity of 13.3 to 14.3 by axis.", "Only the nearest neighbours are listed, so longer bonds may be left out.", "The remaining notes are on the crystal's structure and ground state.", "r²SCAN+rVV10 puts Cu's and Ag's filled d levels too high, so such a compound's gap is typically 0.6 to 1.1 eV too narrow, and can close.", "With spin–orbit coupling a gap in r²SCAN+rVV10 is usually too narrow, so it needn't be nearer the real one than the gap without."], "caution": "Some of these results are doubtful; see the notes after them.", "values": {"stable_charges": null, "transition_levels": null, "formation_energy_with_fermi_level_at_valence_band_top_eV": null, "formation_energy_with_fermi_level_in_mid_gap_eV": null}, "structure": {"cell": {"a": 6.145, "c": 11.901}, "sites": [["Ag", "2a", 0, 0, 0], ["In", "2c", 0, 0.5, 0.25], ["Ge", "2b", 0, 0, 0.5], ["Te", "8g", 0.2054, 0.2677, 0.6329]], "relaxed_in": "r²SCAN+rVV10", "starting_structure": "a guess, made by putting other elements into another crystal's structure, and relaxing or resizing it with learned potentials"}, "ground_state": {"method": "r²SCAN+rVV10", "program": "our DFT code", "energy_above_hull_meV_per_atom": 0, "magnetic_order": "none"}, "notes_on_the_results": {"notes": ["The band edges are HSE06's, by our DFT code, 1.3 eV apart. Aligned by the mean electrostatic potential, HSE06's valence-band top lies 0.22 eV below r²SCAN+rVV10's, and its conduction-band bottom 0.20 eV above r²SCAN+rVV10's, whose gap is 0.93 eV with the supercell's settings. These values leave out spin–orbit coupling, which narrows the ground state's gap by 0.24 eV. Unless it is said below, a deep level stays put while those edges move, so its depth changes by that edge's shift.", "The defect's levels aren't settled, since at a charge of +1 the whole cell rearranged. Started from the same rearrangement, the perfect supercell gains nothing that matters in PBEsol, so the rearrangement is the defect's own, and reaches too far for this cell.", "The study goes on without counting those runs of the defect, so none of the numbers below is settled. That leaves no calculated state at a charge of +1, though one there may be stable. It may lie far lower, so any formation energy below may be far too high, and any charge beyond those that were calculated is a guess. As the Fermi level rises through the gap, the defect's charge goes from 0 to −1. (0/−1) is shallow: no deeper state of its hole was found, and a hydrogen-like model with a calculated band mass of 0.43 free-electron masses binds it by roughly 0.031 eV.", "At a charge of −1, it has 1 Ge at 1.80 Å, 1 In at 2.10 Å and 1 Ag at 2.24 Å, where Te had 1 Ge at 2.61 Å, 1 Ag at 2.80 Å and 1 In at 2.82 Å, and lies 0.6 Å off the site.", "Formation energy, not settled: 2.95 eV with the Fermi level in mid-gap (3.59 eV at the valence-band top and 2.27 eV at the conduction-band bottom), under the conditions of growth that favour the defect most, with chemical potentials, counted from the elements at 0 K, of −1.03 eV for N and −0.09 eV for Te, in equilibrium with N₂ gas at 1000 K and 1 bar, solid AgInTe₂ from the Materials Project and solid GeTe from Alexandria.", "At a charge of +1 at least one starting structure didn't settle, or rearranged the whole cell, and is left out.", "These further numbers aren't settled. A state at a charge of +1 isn't counted, since the whole cell rearranged. If it is counted, then by r²SCAN+rVV10's own states, at +1 and −1, the uncounted state at a charge of +1 misses being stable by 1.00 eV."]}, "run_times": {"this_property": ["Our DFT code, r²SCAN single point, 2 runs (7 atoms): 10 s (4×4×4 k-mesh) and 28 s (200 k-points) on 4 vCPUs (AMD EPYC).", "Our DFT code, r²SCAN single point with band energies, 2 runs (7 atoms, 5×5×5 k-mesh): 14 s (bands at 6 k-points) and 27 s (bands at 87 k-points) on 4 vCPUs (AMD EPYC).", "Our DFT code, HSE06 single point with band energies (7 atoms, 75 k-points, bands at 2 k-points): 72 s on 16 vCPUs (AMD EPYC).", "Our DFT code, HSE06 single point (7 atoms, 75 k-points): 80 s on 16 vCPUs (AMD EPYC).", "Our DFT code, r²SCAN single point with band energies (7 atoms, 75 k-points, bands at 4 k-points): 8 s on 4 vCPUs (AMD EPYC).", "Our DFT code, r²SCAN DFPT Γ-point phonons, permittivity and Born charges with their ground state (7 atoms, 5×5×5 k-mesh, 7×7×7 k-mesh for the density and further k-points of its own for the field's response): 2.8 min on 16 vCPUs (AMD EPYC).", "pydefect, finite-size charge corrections, 8 runs: 2 s each on 4 vCPUs (Intel Xeon), summing to 16 s.", "Its runs, timed or not, include those on the perfect crystal, and any on an element, but not those behind its hull of competing phases."]}}